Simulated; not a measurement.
{"material": "amorphous SiO₂/largely crystalline HfO₂ with an oxide layer of 75% Na and 25% Ti", "family": "dipole layers between amorphous silica and largely crystalline hafnia", "design": {"dopant": "Ti", "codopant": "Na", "share": 75}, "added_cations_1e14_per_cm2": {"Na": 5.44, "Ti": 1.81}, "method": "Learned potentials made this structure. NEP89 quenched the two films, and PET-MAD relaxed them, and then, with every mass set to 25 u, melted the middle of the stack at 5000 K, held it at 3200 K for 4.5 ps, cooled it to 1400 K in 9 ps and then to 100 K, and relaxed it. r²SCAN at 500 eV (PAW, Γ point, dipole correction) then relaxed it for up to 12 steps, towards 0.12 eV/Å. Atoms tagged 0 stayed where the potentials put them, and those tagged 2 moved as one body. The undoped stacks' and crystalline oxides' values were calculated beforehand in the DFT code, with the same PAW files. A threshold shift is the vacuum step of a blank, which is the same stack with a layer of HfO₂, less this stack's.", "check_against_measurements": "This method missed its check: for six elements, differences between mean shifts were 0.32 V off, where 0.25 was allowed and predicting no change gives 0.44. That supports a large change's direction, and not its size. The other quantities are unchecked. No measured shift was compared for Na. Measured with Ti alone, in other stacks: about +0.25 V for 1 nm of its oxide (Maeng et al., Applied Physics Letters 96, 082905, 2010).", "limits": "There is no silicon channel, gate metal or fixed charge, and the layer was put at the interface by hand. The potentials have no explicit long-range electrostatics. PET-MAD's energies favour large dipoles more than r²SCAN's do, so it probably exaggerates differences between layers. The slab's free faces can set its gap. The melt's height is fixed by an assumed volume for each oxide, which the added thickness mostly repeats.", "note": "This is one small glass. Its step scatters from glass to glass by 0.6 to 1.2 V, depending on the layer, so only the mean of many is a prediction. A state's shares are as the DFT code divides it among the atoms, and another division would give other shares.", "zero_of_the_shifts": "The blank only adds HfO₂ to HfO₂, which should shift nothing, yet its vacuum step lies 0.26 ± 0.05 V from that of the stack with no layer, for an unknown cause. So the zero of these shifts is unsure by about that much, and those from the blank were mostly more negative than the measured ones.", "threshold_shift_of_all_cells_V": {"mean": -1.309, "standard_error": 0.075, "cells": 128, "mean_from_the_stack_with_no_layer": -1.045}, "r2SCAN": {"vacuum_step_hafnia_less_silica_eV": 0.161, "slab_gap_eV": 3.242, "highest_filled_state_shares": {"O": 0.95, "Si": 0.0, "Hf": 0.05, "Ti": 0.0, "Na": 0.0}, "lowest_empty_state_shares": {"O": 0.19, "Si": 0.0, "Hf": 0.04, "Ti": 0.77, "Na": 0.0}, "threshold_shift_V": -1.556, "largest_force_left_eV_per_angstrom": 0.052, "dopants": {"Na": {"effective_coordination_number": 4.32, "oxygen_bond_angstrom": 2.384, "share_of_its_oxygens_on_Si": 0.71, "share_of_its_oxygens_on_Hf": 0.48}, "Ti": {"effective_coordination_number": 4.59, "oxygen_bond_angstrom": 1.89, "share_of_its_oxygens_on_Si": 0.3, "share_of_its_oxygens_on_Hf": 0.8}}, "Si_O_Si_bridges": 42, "oxygens_on_one_Si": 12, "O_O_bonds": 0}, "structure_from_the_learned_potentials": {"cell_angstrom": [10.5, 10.5, 28.0], "elements": "O O Si O Si O O O O O Si Si O O O O O O O Si O O Si O O O O O Si O O O O Si O Si O Si O O Si O O O Si O O O Si O Si Si Si Si Si O O O O O O O O O Si Si Si Si O Si O Si O O O Hf O O O O O O O Hf Hf O O O O O Hf Hf O O O O O O Hf Hf O O Hf O Hf O O Hf Hf O Hf Hf O O Hf O Hf O O Hf O O O O O O Hf O Hf O O Hf O O O Hf O Hf Hf O O Hf Hf O Ti O O Na O Ti O O Na O Na O Na Na Na", "tags": "111011001000011111000100110010101011101010011011010000000011000001111111212212121112222111212211112111111221122112221222212122221122111211222112111111111111111", "positions_angstrom": [[0.504, 5.559, 11.629], [0.154, 4.078, 9.59], [1.325, 0.772, 9.12], [2.556, 7.418, 8.505], [1.356, 4.58, 10.689], [2.264, 3.359, 16.735], [2.048, 0.667, 7.678], [3.734, 3.728, 5.744], [1.325, 9.665, 9.614], [0.396, 8.59, 7.46], [4.088, 7.032, 8.155], [5.14, 9.681, 6.625], [4.251, 5.845, 7.067], [2.286, 5.832, 13.615], [3.536, 8.111, 14.317], [7.726, 4.238, 12.061], [0.314, 7.299, 9.751], [9.936, 7.816, 12.28], [7.866, 5.01, 7.355], [4.957, 4.532, 6.429], [5.914, 10.472, 7.827], [8.143, 0.005, 9.207], [1.022, 4.642, 8.318], [4.654, 8.32, 7.365], [6.798, 1.778, 12.59], [6.357, 8.8, 9.951], [7.579, 8.41, 7.656], [7.849, 2.363, 8.095], [8.091, 2.644, 12.117], [9.134, 9.117, 5.583], [9.265, 2.5, 13.204], [1.551, 3.405, 7.406], [6.889, 4.398, 9.667], [1.189, 8.236, 8.808], [2.718, 10.052, 12.903], [10.034, 6.808, 11.091], [4.512, 8.299, 11.803], [7.139, 3.821, 8.175], [2.52, 3.991, 11.687], [9.204, 5.132, 5.212], [2.769, 6.794, 14.846], [6.347, 9.361, 5.55], [3.873, 10.435, 5.952], [2.269, 5.02, 9.361], [4.02, 9.161, 13.135], [7.524, 7.031, 5.469], [6.383, 6.457, 11.442], [10.295, 1.283, 8.814], [2.306, 0.413, 6.094], [2.114, 1.687, 10.127], [7.704, 5.474, 5.807], [7.001, 9.549, 8.65], [0.225, 5.644, 5.6], [2.143, 3.384, 5.864], [7.676, 8.526, 6.03], [5.615, 3.677, 7.646], [6.231, 4.824, 5.4], [2.024, 1.841, 5.361], [4.796, 6.764, 9.554], [8.584, 2.145, 10.654], [0.423, 7.21, 5.144], [0.58, 5.734, 7.194], [1.295, 9.807, 5.428], [1.266, 4.502, 5.035], [0.193, 8.676, 5.869], [5.525, 7.638, 10.732], [7.41, 5.315, 10.914], [8.751, 1.495, 9.196], [8.708, 6.136, 10.459], [1.317, 3.228, 15.442], [2.233, 3.192, 14.081], [2.974, 4.398, 13.244], [9.204, 6.85, 21.13], [7.455, 0.196, 19.248], [7.454, 9.602, 22.904], [5.706, 8.314, 22.524], [3.981, 0.165, 19.334], [2.208, 4.33, 20.94], [4.202, 5.569, 19.293], [3.958, 1.92, 22.962], [0.373, 0.266, 19.314], [7.442, 2.881, 19.086], [4.53, 4.416, 13.532], [9.21, 3.071, 22.528], [0.455, 0.486, 21.43], [5.712, 4.322, 20.943], [0.46, 1.92, 22.957], [2.23, 5.85, 17.704], [1.822, 0.346, 17.239], [0.65, 8.274, 18.689], [9.204, 8.314, 22.522], [9.212, 9.326, 18.814], [3.951, 9.604, 22.898], [7.455, 7.162, 22.95], [4.976, 2.17, 14.791], [3.633, 8.378, 18.332], [3.895, 3.074, 18.915], [5.854, 5.322, 17.21], [7.456, 5.731, 21.424], [8.949, 3.054, 15.11], [5.853, 0.13, 17.218], [7.615, 1.378, 15.338], [5.697, 3.968, 18.836], [9.256, 0.254, 17.364], [4.178, 6.606, 17.591], [3.953, 7.164, 22.95], [3.956, 4.359, 22.896], [2.215, 4.095, 18.744], [2.221, 9.698, 18.86], [0.451, 9.605, 22.894], [3.954, 5.733, 21.424], [5.478, 4.102, 15.382], [7.488, 8.203, 19.162], [7.46, 1.918, 22.965], [3.956, 0.486, 21.436], [0.457, 4.361, 22.891], [0.368, 6.684, 17.498], [5.71, 9.572, 20.945], [2.206, 6.852, 21.126], [5.71, 3.068, 22.53], [2.208, 1.6, 21.142], [0.501, 2.871, 18.735], [5.705, 6.846, 21.134], [9.056, 2.737, 17.158], [2.203, 9.576, 20.94], [9.208, 4.325, 20.94], [2.209, 3.072, 22.526], [5.709, 1.597, 21.149], [7.36, 1.44, 17.537], [9.161, 5.454, 17.312], [9.206, 1.601, 21.144], [7.457, 0.483, 21.437], [0.327, 5.434, 19.257], [9.128, 7.939, 17.227], [7.472, 5.445, 19.294], [2.205, 8.316, 22.519], [5.833, 7.845, 17.324], [5.665, 9.421, 18.729], [0.455, 5.735, 21.418], [7.46, 4.358, 22.898], [9.2, 9.576, 20.944], [9.18, 4.057, 18.805], [7.514, 6.776, 17.757], [0.456, 7.165, 22.946], [6.176, 1.052, 14.167], [3.9, 5.932, 15.664], [1.417, 7.251, 15.663], [2.571, 1.633, 12.298], [5.879, 2.861, 17.066], [0.248, 1.354, 17.57], [7.354, 4.24, 14.939], [0.428, 1.845, 15.596], [3.792, 3.056, 9.402], [5.304, 9.989, 13.712], [1.729, 9.893, 15.104], [0.118, 4.315, 15.21], [10.441, 6.25, 13.924], [3.954, 1.548, 17.167], [0.857, 9.442, 11.847]]}, "structure_after_r2SCAN": {"cell_angstrom": [10.5, 10.5, 28.0], "elements": "O O Si O Si O O O O O Si Si O O O O O O O Si O O Si O O O O O Si O O O O Si O Si O Si O O Si O O O Si O O O Si O Si Si Si Si Si O O O O O O O O O Si Si Si Si O Si O Si O O O Hf O O O O O O O Hf Hf O O O O O Hf Hf O O O O O O Hf Hf O O Hf O Hf O O Hf Hf O Hf Hf O O Hf O Hf O O Hf O O O O O O Hf O Hf O O Hf O O O Hf O Hf Hf O O Hf Hf O Ti O O Na O Ti O O Na O Na O Na Na Na", "tags": "111011001000011111000100110010101011101010011011010000000011000001111111212212121112222111212211112111111221122112221222212122221122111211222112111111111111111", "positions_angstrom": [[0.615, 5.519, 11.623], [0.194, 4.048, 9.597], [1.318, 0.763, 9.115], [2.556, 7.418, 8.505], [1.434, 4.524, 10.676], [2.439, 3.085, 16.662], [2.048, 0.667, 7.678], [3.734, 3.728, 5.744], [1.32, 9.662, 9.614], [0.396, 8.59, 7.46], [4.088, 7.032, 8.155], [5.14, 9.681, 6.625], [4.251, 5.845, 7.067], [2.415, 5.652, 13.591], [3.624, 7.942, 14.292], [7.705, 4.155, 12.076], [0.321, 7.292, 9.756], [10.023, 7.738, 12.327], [7.866, 5.01, 7.355], [4.957, 4.532, 6.429], [5.914, 10.472, 7.827], [8.145, 0.004, 9.2], [1.022, 4.642, 8.318], [4.654, 8.32, 7.365], [6.891, 1.636, 12.567], [6.371, 8.782, 9.944], [7.579, 8.41, 7.656], [7.849, 2.363, 8.095], [8.135, 2.576, 12.119], [9.134, 9.117, 5.583], [9.352, 2.43, 13.156], [1.551, 3.405, 7.406], [6.918, 4.388, 9.666], [1.189, 8.236, 8.808], [2.788, 9.928, 12.93], [10.11, 6.751, 11.119], [4.518, 8.205, 11.763], [7.139, 3.821, 8.175], [2.616, 3.9, 11.631], [9.204, 5.132, 5.212], [2.895, 6.607, 14.825], [6.347, 9.361, 5.55], [3.873, 10.435, 5.952], [2.3, 5.01, 9.332], [4.084, 9.022, 13.136], [7.524, 7.031, 5.469], [6.435, 6.424, 11.424], [10.296, 1.27, 8.779], [2.306, 0.413, 6.094], [2.107, 1.671, 10.126], [7.704, 5.474, 5.807], [7.001, 9.549, 8.65], [0.225, 5.644, 5.6], [2.143, 3.384, 5.864], [7.676, 8.526, 6.03], [5.615, 3.677, 7.646], [6.231, 4.824, 5.4], [2.024, 1.841, 5.361], [4.837, 6.732, 9.522], [8.614, 2.146, 10.629], [0.423, 7.21, 5.144], [0.58, 5.734, 7.194], [1.295, 9.807, 5.428], [1.266, 4.502, 5.035], [0.193, 8.676, 5.869], [5.564, 7.588, 10.71], [7.453, 5.257, 10.94], [8.759, 1.491, 9.183], [8.783, 6.045, 10.525], [1.466, 2.972, 15.388], [2.346, 2.992, 13.996], [3.096, 4.223, 13.207], [9.354, 6.525, 21.087], [7.61, -0.109, 19.194], [7.605, 9.278, 22.861], [5.858, 7.989, 22.481], [4.132, -0.137, 19.285], [2.359, 4.005, 20.898], [4.336, 5.258, 19.254], [4.109, 1.595, 22.92], [0.51, -0.019, 19.262], [7.586, 2.57, 19.046], [4.652, 4.195, 13.492], [9.361, 2.746, 22.486], [0.606, 0.161, 21.387], [5.863, 3.997, 20.901], [0.61, 1.595, 22.914], [2.37, 5.548, 17.656], [1.967, 0.073, 17.194], [0.8, 7.989, 18.644], [9.356, 7.99, 22.48], [9.361, 9.036, 18.763], [4.102, 9.279, 22.855], [7.606, 6.837, 22.908], [5.109, 1.946, 14.756], [3.751, 8.093, 18.268], [4.048, 2.768, 18.851], [5.969, 5.042, 17.164], [7.606, 5.406, 21.381], [9.087, 2.846, 15.106], [6.011, -0.159, 17.167], [7.778, 1.146, 15.275], [5.844, 3.666, 18.793], [9.407, -0.04, 17.302], [4.303, 6.323, 17.569], [4.104, 6.839, 22.907], [4.107, 4.034, 22.853], [2.378, 3.797, 18.698], [2.366, 9.418, 18.814], [0.602, 9.28, 22.852], [4.105, 5.408, 21.381], [5.62, 3.87, 15.363], [7.649, 7.9, 19.136], [7.611, 1.593, 22.922], [4.107, 0.161, 21.393], [0.608, 4.036, 22.849], [0.51, 6.39, 17.474], [5.86, 9.248, 20.903], [2.357, 6.527, 21.083], [5.861, 2.743, 22.488], [2.36, 1.275, 21.099], [0.664, 2.581, 18.681], [5.856, 6.521, 21.091], [9.213, 2.447, 17.129], [2.354, 9.251, 20.897], [9.359, 4.0, 20.898], [2.36, 2.747, 22.483], [5.86, 1.272, 21.106], [7.512, 1.145, 17.491], [9.299, 5.156, 17.275], [9.357, 1.276, 21.102], [7.608, 0.158, 21.394], [0.472, 5.133, 19.213], [9.271, 7.647, 17.194], [7.612, 5.134, 19.246], [2.356, 7.991, 22.477], [5.971, 7.555, 17.321], [5.811, 9.137, 18.683], [0.606, 5.41, 21.376], [7.611, 4.034, 22.856], [9.351, 9.25, 20.901], [9.32, 3.764, 18.772], [7.654, 6.494, 17.733], [0.607, 6.84, 22.903], [6.315, 0.847, 14.136], [4.039, 5.746, 15.612], [1.545, 7.029, 15.653], [2.763, 1.488, 12.249], [6.049, 2.588, 17.009], [0.397, 1.07, 17.535], [7.488, 4.023, 14.919], [0.577, 1.589, 15.52], [3.802, 3.037, 9.406], [5.411, 9.795, 13.675], [1.765, 9.706, 15.082], [0.277, 4.083, 15.201], [10.566, 6.075, 13.928], [4.102, 1.248, 17.09], [0.872, 9.425, 11.885]]}, "run_times": ["melt and quench of 2 cells with the learned potential PET-MAD, 64 runs (159 atoms): 2,550 to 6,234 s each on 4 vCPUs (AMD EPYC, Intel Xeon).", "r²SCAN relaxation, 128 runs (159 atoms): 99 to 938 s each on 16 vCPUs (AMD EPYC, Intel Xeon).", "HSE06 single point, 4 runs (159 atoms): 542 to 815 s each on 16 vCPUs (AMD EPYC, Intel Xeon)."]}